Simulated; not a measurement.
{"formula": "Ti2FeAu", "space_group": "P4/mmm", "property": "optical response and colour of a metal", "method": {"name": "r²SCAN", "program": "dft", "known_error": "In our tests on 21 metals, its reflectance near 633 nm missed the measured one by 4 percentage points in the median, but by 19 to 28 in copper, TiN and AuAl₂, and in an earlier test by 38 in VN."}, "notes": ["The spectrum is that of independent particles, without local fields or spin–orbit coupling. The free electrons' damping isn't calculated, but taken as 0.1 eV. The transitions between bands are smeared by 0.1 eV, and their lifetimes, which would smooth peaks and dips, are left out.", "A reflectance is a flat surface's at normal incidence, and the colour is that of its mirror reflection in daylight. They and ε are means over polarisations. The film is free-standing and has that mean ε, and the sunlight is AM1.5G. The sphere is far smaller than the wavelength, and a value for a range is a mean over photon energy. The dip is the lowest clear local minimum from 390 to 750 nm, and its place is only rough.", "r²SCAN puts the filled d bands of Au too high, so any transitions from them begin too low, in a true metal by some tenths of an eV. These are the figures of the magnetic order that is given, and can change much with that order. The plasma energy and colour can be far off if the moments are false.", "The lowest plasmon is taken as the first energy at which ε₁ rises through zero with an ε₂ under 2, or under 5 if that zero is sharp. The strongest peak of energy loss can lie far higher. Over 8 eV ε₁ often grazes zero, so the plasmon can be many eV wide, and another zero could have counted. Its energy hasn't been tested against measurement.", "The remaining notes are on the crystal's structure and ground state.", "r²SCAN puts the magnetic metals Cr, Fe and Co too low in energy beside many of their compounds, so one that has been made can seem unstable, most of all where that element is among its competing phases.", "r²SCAN can give a metal moments that are too large, or that the real one lacks, and can choose the wrong order."], "caution": "The crystal's structure or ground state is in some doubt; see the notes after the results.", "structure": {"cell": {"a": 3.074, "c": 6.486}, "sites": [["Ti", "2g", 0, 0, 0.2202], ["Fe", "1c", 0.5, 0.5, 0], ["Au", "1d", 0.5, 0.5, 0.5]], "relaxed_in": "r²SCAN", "starting_structure": "a calculated one from the Alexandria database"}, "values": {"unscreened_plasma_energy_of_free_electrons_eV": 4.5, "least_unscreened_plasma_energy_over_polarisations_eV": 2.58, "polarisation_of_plasmon_and_onset": "across c", "lowest_plasmon_eV": 13.63, "interband_onset_eV": null, "reflectance_percent": {"450 nm": 48, "550 nm": 49, "633 nm": 49, "650 nm": 50}, "permittivity_at_633_nm": {"ε1": 1.1, "ε2": 16}, "dip_in_reflectance": {"wavelength_nm": 480, "reflectance_percent": 47}, "interband_ε2": {"0.5 eV": 59, "0.75 eV": 50, "1 eV": 36, "1.25 eV": 24, "1.5 eV": 18, "2 eV": 16, "3 eV": 16, "5 eV": 8.4}, "colour_CIELAB": {"L*": 75, "a*": 1, "b*": 0, "C*": 1}, "sunlight_absorbed_by_an_opaque_piece_percent": 42, "daylight_through_a_10_nm_film_percent": 27, "width_of_hyperbolic_range_eV": 0.0, "absorption_of_a_small_sphere_in_water_um2_per_um3": {"400 to 700 nm": 14, "700 to 1350 nm": 6.2}, "mean_interband_ε2_from_800_to_2500_nm": 36}, "ground_state": {"method": "r²SCAN", "program": "dft", "energy_above_hull_meV_per_atom": 33, "magnetic_order": "antiferromagnetic"}, "notes_on_the_results": {"notes": ["The free electrons' plasma energy is 4.50 eV (5.2 across c and 2.6 along c). The plasmon is given for light polarised across c, where the crystal conducts best. That polarisation's ε₁ first rises through zero at 1.83 eV, but with an ε₂ of 16 that is too damped to count as a plasmon. The lowest zero that is sharp, or has little loss, is the plasmon at 13.63 eV.", "For light polarised across c, the ε₂ of the transitions between bands is already over 1 at 0.3 eV, the lowest energy that is looked at, so no onset is given. A clear window, in which it stays under 1 just above the plasmon, is looked for only where the plasmon lies under 5 eV.", "At 633 nm, by axis, ε is 2.7 + 16i across c and −2.2 + 17i along c. Depending on the polarisation, it reflects 47% across c and 54% along c, a contrast of 6 points by the unrounded values.", "The absorption of a small sphere of it in water has no strong, clear peak between 0.5 and 5 eV, but rises to 62 μm² per μm³ by 5 eV. The sphere's plasmon needs ε₁ near −3.5 and a small ε₂.", "From 0.39 eV to 0.86 eV, ε₁ is negative for one polarisation and positive for another, and that is the widest of several such stretches. But to count as hyperbolic it has to be larger in size than ε₂ in both, and no such range is 0.05 eV wide. Within that stretch it comes nearest at 0.68 eV, where ε is −51 + 54i across c and 28 + 62i along c.", "The remaining notes are on the crystal's structure and ground state.", "Against the structure on which the magnetic orders were first compared, the lowest one's relaxation strains the crystal by up to 2.0%."]}, "run_times": {"this_property": ["r²SCAN single point with independent-particle optics (8 atoms, 1,734 k-points, 867-point k-mesh for the optics, 130 bands, k·p interpolation between the k-points, spin-polarised): 57 s on 16 vCPUs (AMD EPYC)."]}}